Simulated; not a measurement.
{"formula": "BiNi2Se3", "space_group": "P-3m1", "property": "orbital make-up of the electronic states", "method": {"name": "r²SCAN, with Löwdin's projections of the states", "program": "our DFT code", "known_error": "In our tests on 61 crystals, our DFT code and VASP agreed within 0.05 eV on a centre and 1 point on a share nine times in ten, but another choice of orbitals often changes a share by 10 to 60% of itself, and typically moves a centre by 0.1 eV, or by 0.3 for an early metal's d and 0.7 for a metal's p."}, "notes": ["Our DFT code projects the states on free atoms' orbitals, made orthogonal by Löwdin's method, and our own script averages over energy, so counts and shares are approximate.", "A shell's centre is the mean energy of the middle 80% of its filled states, over all its element's atoms, and its marks are the means around their 10% and 90% points. Its count includes its share of the bonds, so a formally empty shell has one too.", "Energies are from the Fermi level, and states are counted down to −12 eV, or −17 for Bi 6s, Bi 6p and Se 4p. A shell may have gaps between its marks, so its centre is a mean and needn't be a level. Weight in a distant band can pull a mark far out, and the centre too.", "Densities of states are of both spins, and are converged to about 5%, except beside narrow peaks and in dips. Those at the Fermi level are averaged over about 0.1 eV, so beside a steep edge they take in its tail.", "The rest of the states lies in shells that aren't named, such as most elements' outer s, or in no orbital, as between the atoms. Most metals' empty p shells aren't projected on, so their neighbours' counts and shares take in part of that weight.", "These states are calculated without spin–orbit coupling, which would split Bi 6p and Se 4p.", "The remaining notes are on the crystal's structure and ground state.", "Without a U, r²SCAN can turn an insulating sulfide or selenide with moments into a metal, as r²SCAN did GaV₄S₈ in our tests, though most such metals had no gap in HSE06 either.", "r²SCAN can give a metal moments that are too large, or that the real one lacks, and can choose the wrong order."], "values": {"filled_shells": {"Bi 6s": {"electrons_per_atom": 1.9, "centre_eV": -11.17, "lower_mark_eV": -12.5, "upper_mark_eV": -6.3}, "Bi 6p": {"electrons_per_atom": 2.8, "centre_eV": -3.52, "lower_mark_eV": null, "upper_mark_eV": -0.6}, "Ni 3d": {"electrons_per_atom": 8.7, "centre_eV": -2.49, "lower_mark_eV": -4.3, "upper_mark_eV": -1.4}, "Se 4p": {"electrons_per_atom": 4.5, "centre_eV": -3.82, "lower_mark_eV": -6.0, "upper_mark_eV": -1.3}}, "states_at_the_fermi_level_per_eV_per_atom": 0.44, "mean_states_per_eV_per_atom_in_ranges_from_the_fermi_level": {"−1.5 to 0 eV": 0.49, "−0.3 to 0 eV": 0.38, "0 to 0.3 eV": 0.48, "0 to 1.5 eV": 0.57}, "shares_at_the_fermi_level_percent": {"Ni 3d": 35, "Se 4p": 29, "Bi 6p": 28, "the rest": 7}, "states_at_the_fermi_level_per_eV_per_atom_of_its_element": {"Bi 6s": 0.01, "Bi 6p": 0.75, "Ni 3d": 0.46, "Se 4p": 0.25}}, "structure": {"cell": {"a": 7.32, "c": 5.195}, "sites": [["Bi", "2d", "1/3", "2/3", 0.3358], ["Ni", "1a", 0, 0, 0], ["Ni", "3e", 0.5, 0, 0], ["Se", "6i", 0.176, 0.824, 0.7765]], "relaxed_in": "r²SCAN", "starting_structure": "a calculated one from the Alexandria database"}, "ground_state": {"method": "r²SCAN", "program": "our DFT code", "energy_above_hull_meV_per_atom": 57, "magnetic_order": "antiferromagnetic"}, "notes_on_the_results": {"notes": ["Part of Bi 6p lies far down, among the s bands, which pull its lower mark down to −8.1 eV, so that isn't given as a value.", "Within 1.5 eV of the Fermi level the density of states, per eV and atom and averaged over about 0.1 eV, is highest (1.26) at the lower end of that range. Within 1.5 eV of the Fermi level it is lowest (0.26) at −0.95 eV."]}, "run_times": {"this_property": ["Our DFT code, r²SCAN single point with density of states (24 atoms, 6×6×6 k-mesh, 11×11×11 k-mesh for the density of states, spin-polarised): 8.2 min on 16 vCPUs (Intel Xeon)."]}}